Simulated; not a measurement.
{"material": "amorphous Ta₀.₆Ti₀.₄O₁.₉₇N₀.₂₂ on 4H-SiC", "family": "amorphous insulators on GaN and silicon carbide", "design": {"channel": "4H-SiC", "host": "Ta", "guest": "Ti", "share": 0.4, "nitrogen": 0.1}, "what": "one periodic stack of amorphous Ta₀.₆Ti₀.₄O₁.₉₇N₀.₂₂ and 4H-SiC(0001), with two interfaces", "formula": "Ta18Ti12C120H24N8O69Si120", "method": "Quenched from the melt with the learned potential PET-MAD, and partly relaxed in r²SCAN with the channel's inner planes held. The barriers use this stack's line-up, HSE06 edges for the channel, and dielectric-dependent PBE0 edges for the vibrating glass. The channel is two mirrored halves, whose backs are capped with hydrogen and face each other across a gap.", "check_against_measurements": {"summary": "Barriers for holes were compared with 18 photoemission values from three groups, mostly of simple oxides on GaN. A change of insulator within one group's values was 0.63 eV off, against 1.03 eV for predicting no change, but among the metal oxides alone it was hardly better than predicting no change. Barriers for electrons failed the same check (1.6 eV off, no better than no change), and oxynitrides, the interface's own dipole and the other properties are unchecked.", "properties": {"barrier for holes": {"bar": "missed, with an error in a change of 0.63 eV, where 0.5 was allowed and predicting no change gives 1.03", "least_change_taken_as_resolved": "0.65 eV"}}, "failed": {"barrier for electrons": "an error in a change of 1.63 eV, against a bar of 0.50 and 1.60 for predicting no change"}}, "caveats": ["The hybrid's gaps of these glasses can miss those of real films by about 2 eV either way. Silica's is 9.9 eV against a measured 8.9 (Afanas'ev and Stesmans, 2000), and MgO's barriers on GaN are 2.3 eV for holes and 0.1 for electrons, against a measured 1.2 and 2.8 (Supardan and colleagues, 2019)."], "caution": "Some of these results are doubtful; see the notes after them.", "quench_ps": 13.8, "barriers_ev": {"electrons": -0.251, "holes": 1.682}, "r2scan_gap_at_one_k_point_ev": 1.877, "largest_force_left_ev_angstrom": 0.189, "structure_from_learned_potential": {"lattice_angstrom": [[9.228, 5.328, 0.0], [-9.228, 5.328, 0.0], [0.0, 0.0, 45.816]], "sites_fractional": [["Si", 0.0013, 0.5016, 0.5984], ["Si", 0.1651, 0.8346, 0.5977], ["Si", 0.0005, 0.0011, 0.5989], ["Si", 0.1655, 0.3362, 0.5998], ["Si", 0.3337, 0.668, 0.5978], ["Si", 0.3362, 0.1667, 0.599], ["Si", 0.5082, 0.5022, 0.5987], ["Si", 0.6633, 0.8314, 0.5974], ["Si", 0.5007, 0.998, 0.5986], ["Si", 0.6654, 0.3304, 0.5983], ["Si", 0.8345, 0.6696, 0.5961], ["Si", 0.8366, 0.171, 0.5992], ["C", 0.1667, 0.6674, 0.5845], ["C", 0.3341, 0.9999, 0.5848], ["C", 0.1685, 0.1689, 0.5863], ["C", 0.3364, 0.5005, 0.5862], ["C", 0.4989, 0.8334, 0.5836], ["C", 0.5005, 0.3329, 0.5845], ["C", 0.6681, 0.6688, 0.5834], ["C", 0.8333, 0.0011, 0.5857], ["C", 0.6676, 0.1655, 0.5848], ["C", 0.8328, 0.4991, 0.585], ["C", 0.0009, 0.8367, 0.5836], ["C", 0.0014, 0.336, 0.5843], ["Si", 0.1666, 0.6666, 0.5432], ["Si", 0.3336, 0.0001, 0.5434], ["Si", 0.1671, 0.1673, 0.544], ["Si", 0.3338, 0.4998, 0.5439], ["Si", 0.4997, 0.8336, 0.5429], ["Si", 0.4999, 0.3331, 0.5434], ["Si", 0.6666, 0.667, 0.5427], ["Si", 0.8333, 0.0003, 0.5437], ["Si", 0.6668, 0.1663, 0.5435], ["Si", 0.833, 0.4992, 0.5433], ["Si", 0.0002, 0.8344, 0.5428], ["Si", 0.0002, 0.334, 0.5434], ["C", 0.1667, 0.5, 0.5296], ["C", 0.3333, 0.8333, 0.5296], ["C", 0.1667, 1.0, 0.5296], ["C", 0.3333, 0.3333, 0.5296], ["C", 0.5, 0.6667, 0.5296], ["C", 0.5, 0.1667, 0.5296], ["C", 0.6667, 0.5, 0.5296], ["C", 0.8333, 0.8333, 0.5296], ["C", 0.6667, 1.0, 0.5296], ["C", 0.8333, 0.3333, 0.5296], ["C", 0.0, 0.6667, 0.5296], ["C", 0.0, 0.1667, 0.5296], ["Si", 0.1667, 0.5, 0.4882], ["Si", 0.3333, 0.8333, 0.4882], ["Si", 0.1667, 1.0, 0.4882], ["Si", 0.3333, 0.3333, 0.4882], ["Si", 0.5, 0.6667, 0.4882], ["Si", 0.5, 0.1667, 0.4882], ["Si", 0.6667, 0.5, 0.4882], ["Si", 0.8333, 0.8333, 0.4882], ["Si", 0.6667, 1.0, 0.4882], ["Si", 0.8333, 0.3333, 0.4882], ["Si", 0.0, 0.6667, 0.4882], ["Si", 0.0, 0.1667, 0.4882], ["C", 0.1667, 0.6667, 0.4745], ["C", 0.3333, 0.0, 0.4745], ["C", 0.1667, 0.1667, 0.4745], ["C", 0.3333, 0.5, 0.4745], ["C", 0.5, 0.8333, 0.4745], ["C", 0.5, 0.3333, 0.4745], ["C", 0.6667, 0.6667, 0.4745], ["C", 0.8333, 0.0, 0.4745], ["C", 0.6667, 0.1667, 0.4745], ["C", 0.8333, 0.5, 0.4745], ["C", 0.0, 0.8333, 0.4745], ["C", 0.0, 0.3333, 0.4745], ["Si", 0.1667, 0.6667, 0.4333], ["Si", 0.3333, 0.0, 0.4333], ["Si", 0.1667, 0.1667, 0.4333], ["Si", 0.3333, 0.5, 0.4333], ["Si", 0.5, 0.8333, 0.4333], ["Si", 0.5, 0.3333, 0.4333], ["Si", 0.6667, 0.6667, 0.4333], ["Si", 0.8333, 0.0, 0.4333], ["Si", 0.6667, 0.1667, 0.4333], ["Si", 0.8333, 0.5, 0.4333], ["Si", 0.0, 0.8333, 0.4333], ["Si", 0.0, 0.3333, 0.4333], ["C", 1.0, 0.5, 0.4197], ["C", 0.1667, 0.8333, 0.4197], ["C", 0.0, 0.0, 0.4197], ["C", 0.1667, 0.3333, 0.4197], ["C", 0.3333, 0.6667, 0.4197], ["C", 0.3333, 0.1667, 0.4197], ["C", 0.5, 0.5, 0.4197], ["C", 0.6667, 0.8333, 0.4197], ["C", 0.5, 1.0, 0.4197], ["C", 0.6667, 0.3333, 0.4197], ["C", 0.8333, 0.6667, 0.4197], ["C", 0.8333, 0.1667, 0.4197], ["Si", 1.0, 0.5, 0.3783], ["Si", 0.1667, 0.8333, 0.3783], ["Si", 0.0, 0.0, 0.3783], ["Si", 0.1667, 0.3333, 0.3783], ["Si", 0.3333, 0.6667, 0.3783], ["Si", 0.3333, 0.1667, 0.3783], ["Si", 0.5, 0.5, 0.3783], ["Si", 0.6667, 0.8333, 0.3783], ["Si", 0.5, 1.0, 0.3783], ["Si", 0.6667, 0.3333, 0.3783], ["Si", 0.8333, 0.6667, 0.3783], ["Si", 0.8333, 0.1667, 0.3783], ["C", 0.1667, 0.6667, 0.3645], ["C", 0.3333, 0.0, 0.3645], ["C", 0.1667, 0.1667, 0.3645], ["C", 0.3333, 0.5, 0.3645], ["C", 0.5, 0.8333, 0.3645], ["C", 0.5, 0.3333, 0.3645], ["C", 0.6667, 0.6667, 0.3645], ["C", 0.8333, 0.0, 0.3645], ["C", 0.6667, 0.1667, 0.3645], ["C", 0.8333, 0.5, 0.3645], ["C", 0.0, 0.8333, 0.3645], ["C", 0.0, 0.3333, 0.3645], ["H", 0.1667, 0.6667, 0.3412], ["H", 0.3333, 0.0, 0.3412], ["H", 0.1667, 0.1667, 0.3412], ["H", 0.3333, 0.5, 0.3412], ["H", 0.5, 0.8333, 0.3412], ["H", 0.5, 0.3333, 0.3412], ["H", 0.6667, 0.6667, 0.3412], ["H", 0.8333, 0.0, 0.3412], ["H", 0.6667, 0.1667, 0.3412], ["H", 0.8333, 0.5, 0.3412], ["H", 0.0, 0.8333, 0.3412], ["H", 0.0, 0.3333, 0.3412], ["Si", 0.0043, 0.5052, 0.0003], ["Si", 0.1675, 0.8344, 0.9995], ["Si", 0.0001, 0.0065, 0.9991], ["Si", 0.1629, 0.3353, 0.9992], ["Si", 0.3335, 0.6694, 0.0016], ["Si", 0.3286, 0.1693, 0.999], ["Si", 0.5025, 0.5042, 0.9997], ["Si", 0.6621, 0.8354, 0.9979], ["Si", 0.5006, 0.0075, 0.0009], ["Si", 0.6658, 0.3388, 0.0017], ["Si", 0.8327, 0.6723, 0.9996], ["Si", 0.8323, 0.1758, 0.0003], ["C", 0.1672, 0.67, 0.0147], ["C", 0.3313, 0.0034, 0.0131], ["C", 0.1652, 0.1711, 0.0138], ["C", 0.333, 0.5008, 0.0129], ["C", 0.4994, 0.8383, 0.0135], ["C", 0.4968, 0.3352, 0.0136], ["C", 0.6668, 0.6712, 0.014], ["C", 0.8308, 0.004, 0.012], ["C", 0.6662, 0.1717, 0.0151], ["C", 0.8361, 0.506, 0.013], ["C", 0.001, 0.8379, 0.0124], ["C", 0.0008, 0.338, 0.0143], ["Si", 0.1666, 0.6672, 0.0553], ["Si", 0.3327, 0.0006, 0.0547], ["Si", 0.1664, 0.1676, 0.0547], ["Si", 0.3332, 0.4995, 0.0546], ["Si", 0.5004, 0.8343, 0.0548], ["Si", 0.4989, 0.3334, 0.0548], ["Si", 0.6668, 0.6677, 0.0547], ["Si", 0.8327, 0.0004, 0.0541], ["Si", 0.6667, 0.1673, 0.0555], ["Si", 0.8341, 0.5013, 0.0548], ["Si", 0.0001, 0.8342, 0.0543], ["Si", 0.0004, 0.334, 0.0551], ["C", 0.1667, 0.5, 0.0686], ["C", 0.3333, 0.8333, 0.0686], ["C", 0.1667, 1.0, 0.0686], ["C", 0.3333, 0.3333, 0.0686], ["C", 0.5, 0.6667, 0.0686], ["C", 0.5, 0.1667, 0.0686], ["C", 0.6667, 0.5, 0.0686], ["C", 0.8333, 0.8333, 0.0686], ["C", 0.6667, 1.0, 0.0686], ["C", 0.8333, 0.3333, 0.0686], ["C", 0.0, 0.6667, 0.0686], ["C", 0.0, 0.1667, 0.0686], ["Si", 0.1667, 0.5, 0.1099], ["Si", 0.3333, 0.8333, 0.1099], ["Si", 0.1667, 1.0, 0.1099], ["Si", 0.3333, 0.3333, 0.1099], ["Si", 0.5, 0.6667, 0.1099], ["Si", 0.5, 0.1667, 0.1099], ["Si", 0.6667, 0.5, 0.1099], ["Si", 0.8333, 0.8333, 0.1099], ["Si", 0.6667, 1.0, 0.1099], ["Si", 0.8333, 0.3333, 0.1099], ["Si", 0.0, 0.6667, 0.1099], ["Si", 0.0, 0.1667, 0.1099], ["C", 0.1667, 0.6667, 0.1237], ["C", 0.3333, 0.0, 0.1237], ["C", 0.1667, 0.1667, 0.1237], ["C", 0.3333, 0.5, 0.1237], ["C", 0.5, 0.8333, 0.1237], ["C", 0.5, 0.3333, 0.1237], ["C", 0.6667, 0.6667, 0.1237], ["C", 0.8333, 0.0, 0.1237], ["C", 0.6667, 0.1667, 0.1237], ["C", 0.8333, 0.5, 0.1237], ["C", 0.0, 0.8333, 0.1237], ["C", 0.0, 0.3333, 0.1237], ["Si", 0.1667, 0.6667, 0.1649], ["Si", 0.3333, 0.0, 0.1649], ["Si", 0.1667, 0.1667, 0.1649], ["Si", 0.3333, 0.5, 0.1649], ["Si", 0.5, 0.8333, 0.1649], ["Si", 0.5, 0.3333, 0.1649], ["Si", 0.6667, 0.6667, 0.1649], ["Si", 0.8333, 0.0, 0.1649], ["Si", 0.6667, 0.1667, 0.1649], ["Si", 0.8333, 0.5, 0.1649], ["Si", 0.0, 0.8333, 0.1649], ["Si", 0.0, 0.3333, 0.1649], ["C", 1.0, 0.5, 0.1785], ["C", 0.1667, 0.8333, 0.1785], ["C", 0.0, 0.0, 0.1785], ["C", 0.1667, 0.3333, 0.1785], ["C", 0.3333, 0.6667, 0.1785], ["C", 0.3333, 0.1667, 0.1785], ["C", 0.5, 0.5, 0.1785], ["C", 0.6667, 0.8333, 0.1785], ["C", 0.5, 1.0, 0.1785], ["C", 0.6667, 0.3333, 0.1785], ["C", 0.8333, 0.6667, 0.1785], ["C", 0.8333, 0.1667, 0.1785], ["Si", 1.0, 0.5, 0.2198], ["Si", 0.1667, 0.8333, 0.2198], ["Si", 0.0, 0.0, 0.2198], ["Si", 0.1667, 0.3333, 0.2198], ["Si", 0.3333, 0.6667, 0.2198], ["Si", 0.3333, 0.1667, 0.2198], ["Si", 0.5, 0.5, 0.2198], ["Si", 0.6667, 0.8333, 0.2198], ["Si", 0.5, 1.0, 0.2198], ["Si", 0.6667, 0.3333, 0.2198], ["Si", 0.8333, 0.6667, 0.2198], ["Si", 0.8333, 0.1667, 0.2198], ["C", 0.1667, 0.6667, 0.2336], ["C", 0.3333, 0.0, 0.2336], ["C", 0.1667, 0.1667, 0.2336], ["C", 0.3333, 0.5, 0.2336], ["C", 0.5, 0.8333, 0.2336], ["C", 0.5, 0.3333, 0.2336], ["C", 0.6667, 0.6667, 0.2336], ["C", 0.8333, 0.0, 0.2336], ["C", 0.6667, 0.1667, 0.2336], ["C", 0.8333, 0.5, 0.2336], ["C", 0.0, 0.8333, 0.2336], ["C", 0.0, 0.3333, 0.2336], ["H", 0.1667, 0.6667, 0.2569], ["H", 0.3333, 0.0, 0.2569], ["H", 0.1667, 0.1667, 0.2569], ["H", 0.3333, 0.5, 0.2569], ["H", 0.5, 0.8333, 0.2569], ["H", 0.5, 0.3333, 0.2569], ["H", 0.6667, 0.6667, 0.2569], ["H", 0.8333, 0.0, 0.2569], ["H", 0.6667, 0.1667, 0.2569], ["H", 0.8333, 0.5, 0.2569], ["H", 0.0, 0.8333, 0.2569], ["H", 0.0, 0.3333, 0.2569], ["O", 0.329, 0.3286, 0.9158], ["O", 0.0137, 0.4595, 0.8506], ["Ti", 0.0258, 0.6756, 0.6573], ["O", 0.8863, 0.1111, 0.8619], ["Ti", 0.9616, 0.1381, 0.7324], ["O", 0.6048, 0.9283, 0.8153], ["O", 0.6598, 0.337, 0.9662], ["O", 0.9828, 0.8277, 0.7584], ["O", 0.7933, 0.4457, 0.795], ["O", 0.0093, 0.201, 0.9158], ["O", 0.4319, 0.3234, 0.7355], ["Ti", 0.8003, 0.4607, 0.703], ["O", 0.8562, 0.1927, 0.6344], ["N", 0.1034, 0.0248, 0.9049], ["Ti", 0.9356, 0.527, 0.8227], ["O", 0.6628, 0.6361, 0.7426], ["O", 0.0075, 0.5106, 0.6349], ["O", 0.5559, 0.0887, 0.7624], ["O", 0.8404, 0.6744, 0.6316], ["Ta", 0.865, 0.3891, 0.7617], ["O", 0.0153, 0.0243, 0.9637], ["O", 0.8087, 0.5502, 0.8515], ["Ta", 0.7983, 0.8201, 0.7644], ["O", 0.8881, 0.8564, 0.8578], ["O", 0.6894, 0.3471, 0.7386], ["O", 0.3548, 0.161, 0.6349], ["Ta", 0.0012, 0.3274, 0.6637], ["O", 0.2888, 0.4553, 0.8675], ["O", 0.4245, 0.798, 0.6928], ["Ta", 0.6752, 0.3717, 0.8836], ["N", 0.9787, 0.1692, 0.6893], ["Ta", 0.4764, 0.7623, 0.8389], ["Ti", 0.7604, 0.6926, 0.8405], ["Ta", 0.6992, 0.042, 0.7767], ["O", 0.7842, 0.1834, 0.8092], ["O", 0.4979, 0.6468, 0.9105], ["Ta", 0.4842, 0.1755, 0.7344], ["O", 0.683, 0.0559, 0.9187], ["Ti", 0.2178, 0.6996, 0.9416], ["Ti", 0.1921, 0.6659, 0.7861], ["O", 0.2328, 0.7174, 0.7478], ["Ti", 0.1721, 0.533, 0.873], ["O", 0.1066, 0.9659, 0.6936], ["O", 0.5483, 0.2277, 0.9103], ["Ta", 0.5611, 0.8625, 0.9095], ["O", 0.3081, 0.1658, 0.9635], ["O", 0.0785, 0.7045, 0.8115], ["O", 0.5292, 0.6243, 0.6846], ["Ta", 0.5016, 0.5177, 0.7205], ["Ta", 0.9769, 0.3416, 0.937], ["O", 0.1454, 0.4736, 0.6889], ["O", 0.0294, 0.5136, 0.9641], ["Ta", 0.9275, 0.9957, 0.889], ["O", 0.2991, 0.7102, 0.8598], ["O", 0.6498, 0.309, 0.6342], ["O", 0.1489, 0.7162, 0.6869], ["O", 0.3256, 0.6646, 0.9658], ["O", 0.5685, 0.6521, 0.8488], ["O", 0.5141, 0.0338, 0.9653], ["Ta", 0.6895, 0.62, 0.6642], ["O", 0.3496, 0.5498, 0.7298], ["O", 0.7833, 0.8249, 0.6754], ["O", 0.7678, 0.8535, 0.9102], ["O", 0.2944, 0.0247, 0.7429], ["O", 0.1422, 0.3257, 0.9629], ["O", 0.0449, 0.4771, 0.7873], ["Ta", 0.9626, 0.9884, 0.6754], ["O", 0.8465, 0.3511, 0.6812], ["O", 0.5012, 0.142, 0.6951], ["O", 0.5122, 0.3635, 0.8646], ["O", 0.5461, 0.5122, 0.6334], ["Ta", 0.255, 0.6528, 0.7105], ["O", 0.6116, 0.4493, 0.6915], ["O", 0.8751, 0.0113, 0.7796], ["O", 0.13, 0.1559, 0.7441], ["Ta", 0.6671, 0.6726, 0.9414], ["O", 0.5212, 0.514, 0.964], ["Ta", 0.4447, 0.4636, 0.8897], ["O", 0.8884, 0.9461, 0.7248], ["O", 0.3404, 0.682, 0.6338], ["O", 0.0021, 0.0045, 0.635], ["N", 0.645, 0.815, 0.9609], ["O", 0.7659, 0.7277, 0.8023], ["Ti", 0.7278, 0.0973, 0.8449], ["O", 0.9559, 0.5187, 0.7316], ["O", 0.3526, 0.6914, 0.8045], ["O", 0.6556, 0.53, 0.906], ["Ti", 0.5033, 0.157, 0.6541], ["O", 0.1472, 0.3421, 0.6351], ["N", 0.8456, 0.2061, 0.7506], ["Ti", 0.4895, 0.8187, 0.6544], ["O", 0.131, 0.5348, 0.9128], ["O", 0.6382, 0.8151, 0.6329], ["Ta", 0.1607, 0.157, 0.9361], ["O", 0.8208, 0.675, 0.9635], ["O", 0.372, 0.8238, 0.9185], ["Ta", 0.647, 0.189, 0.9409], ["O", 0.8264, 0.3564, 0.9153], ["N", 0.8345, 0.2135, 0.9636], ["O", 0.1452, 0.827, 0.6329], ["N", 0.5759, 0.9105, 0.8694], ["O", 0.6325, 0.8582, 0.7587], ["N", 0.8688, 0.6316, 0.6826], ["Ti", 0.1088, 0.977, 0.735], ["O", 0.6982, 0.2418, 0.86], ["O", 0.1728, 0.8149, 0.9638], ["N", 0.5014, 0.9922, 0.6371]]}, "structure_after_r2scan": {"lattice_angstrom": [[9.228, 5.328, 0.0], [-9.228, 5.328, 0.0], [0.0, 0.0, 45.816]], "sites_fractional": [["Si", 0.0017, 0.4993, 0.5985], ["Si", 0.1642, 0.8293, 0.5985], ["Si", 0.996, 0.9937, 0.5986], ["Si", 0.1643, 0.3303, 0.5997], ["Si", 0.3342, 0.6671, 0.5973], ["Si", 0.3369, 0.165, 0.5995], ["Si", 0.5051, 0.4997, 0.5976], ["Si", 0.6644, 0.8345, 0.5978], ["Si", 0.5007, 0.9996, 0.5986], ["Si", 0.6669, 0.3322, 0.5977], ["Si", 0.8345, 0.6643, 0.5976], ["Si", 0.8366, 0.1677, 0.5983], ["C", 0.1669, 0.665, 0.5843], ["C", 0.3325, 0.9976, 0.5853], ["C", 0.1669, 0.1635, 0.5868], ["C", 0.3339, 0.4977, 0.586], ["C", 0.4993, 0.8335, 0.5836], ["C", 0.4998, 0.3311, 0.5841], ["C", 0.6691, 0.6691, 0.5845], ["C", 0.8332, 0.9995, 0.5847], ["C", 0.6681, 0.1659, 0.5849], ["C", 0.8341, 0.4978, 0.5844], ["C", 0.9997, 0.8314, 0.5842], ["C", 0.0017, 0.3339, 0.5845], ["Si", 0.1665, 0.6663, 0.5433], ["Si", 0.333, 0.9994, 0.5437], ["Si", 0.1668, 0.1659, 0.5441], ["Si", 0.333, 0.4992, 0.5438], ["Si", 0.4998, 0.8337, 0.5429], ["Si", 0.4996, 0.3325, 0.5432], ["Si", 0.6674, 0.6675, 0.5432], ["Si", 0.8332, 0.9997, 0.5434], ["Si", 0.6669, 0.1663, 0.5435], ["Si", 0.8335, 0.4992, 0.5432], ["Si", 0.9999, 0.8331, 0.5432], ["Si", 0.0004, 0.3337, 0.5434], ["C", 0.1667, 0.5, 0.5296], ["C", 0.3333, 0.8333, 0.5296], ["C", 0.1667, 1.0, 0.5296], ["C", 0.3333, 0.3333, 0.5296], ["C", 0.5, 0.6667, 0.5296], ["C", 0.5, 0.1667, 0.5296], ["C", 0.6667, 0.5, 0.5296], ["C", 0.8333, 0.8333, 0.5296], ["C", 0.6667, 1.0, 0.5296], ["C", 0.8333, 0.3333, 0.5296], ["C", 0.0, 0.6667, 0.5296], ["C", 0.0, 0.1667, 0.5296], ["Si", 0.1667, 0.5, 0.4882], ["Si", 0.3333, 0.8333, 0.4882], ["Si", 0.1667, 1.0, 0.4882], ["Si", 0.3333, 0.3333, 0.4882], ["Si", 0.5, 0.6667, 0.4882], ["Si", 0.5, 0.1667, 0.4882], ["Si", 0.6667, 0.5, 0.4882], ["Si", 0.8333, 0.8333, 0.4882], ["Si", 0.6667, 1.0, 0.4882], ["Si", 0.8333, 0.3333, 0.4882], ["Si", 0.0, 0.6667, 0.4882], ["Si", 0.0, 0.1667, 0.4882], ["C", 0.1667, 0.6667, 0.4745], ["C", 0.3333, 0.0, 0.4745], ["C", 0.1667, 0.1667, 0.4745], ["C", 0.3333, 0.5, 0.4745], ["C", 0.5, 0.8333, 0.4745], ["C", 0.5, 0.3333, 0.4745], ["C", 0.6667, 0.6667, 0.4745], ["C", 0.8333, 0.0, 0.4745], ["C", 0.6667, 0.1667, 0.4745], ["C", 0.8333, 0.5, 0.4745], ["C", 0.0, 0.8333, 0.4745], ["C", 0.0, 0.3333, 0.4745], ["Si", 0.1667, 0.6667, 0.4333], ["Si", 0.3333, 0.0, 0.4333], ["Si", 0.1667, 0.1667, 0.4333], ["Si", 0.3333, 0.5, 0.4333], ["Si", 0.5, 0.8333, 0.4333], ["Si", 0.5, 0.3333, 0.4333], ["Si", 0.6667, 0.6667, 0.4333], ["Si", 0.8333, 0.0, 0.4333], ["Si", 0.6667, 0.1667, 0.4333], ["Si", 0.8333, 0.5, 0.4333], ["Si", 0.0, 0.8333, 0.4333], ["Si", 0.0, 0.3333, 0.4333], ["C", 1.0, 0.5, 0.4197], ["C", 0.1667, 0.8333, 0.4197], ["C", 0.0, 0.0, 0.4197], ["C", 0.1667, 0.3333, 0.4197], ["C", 0.3333, 0.6667, 0.4197], ["C", 0.3333, 0.1667, 0.4197], ["C", 0.5, 0.5, 0.4197], ["C", 0.6667, 0.8333, 0.4197], ["C", 0.5, 1.0, 0.4197], ["C", 0.6667, 0.3333, 0.4197], ["C", 0.8333, 0.6667, 0.4197], ["C", 0.8333, 0.1667, 0.4197], ["Si", 1.0, 0.5, 0.3783], ["Si", 0.1667, 0.8333, 0.3783], ["Si", 0.0, 0.0, 0.3783], ["Si", 0.1667, 0.3333, 0.3783], ["Si", 0.3333, 0.6667, 0.3783], ["Si", 0.3333, 0.1667, 0.3783], ["Si", 0.5, 0.5, 0.3783], ["Si", 0.6667, 0.8333, 0.3783], ["Si", 0.5, 1.0, 0.3783], ["Si", 0.6667, 0.3333, 0.3783], ["Si", 0.8333, 0.6667, 0.3783], ["Si", 0.8333, 0.1667, 0.3783], ["C", 0.1667, 0.6667, 0.3645], ["C", 0.3333, 0.0, 0.3645], ["C", 0.1667, 0.1667, 0.3645], ["C", 0.3333, 0.5, 0.3645], ["C", 0.5, 0.8333, 0.3645], ["C", 0.5, 0.3333, 0.3645], ["C", 0.6667, 0.6667, 0.3645], ["C", 0.8333, 0.0, 0.3645], ["C", 0.6667, 0.1667, 0.3645], ["C", 0.8333, 0.5, 0.3645], ["C", 0.0, 0.8333, 0.3645], ["C", 0.0, 0.3333, 0.3645], ["H", 0.1667, 0.6667, 0.3412], ["H", 0.3333, 0.0, 0.3412], ["H", 0.1667, 0.1667, 0.3412], ["H", 0.3333, 0.5, 0.3412], ["H", 0.5, 0.8333, 0.3412], ["H", 0.5, 0.3333, 0.3412], ["H", 0.6667, 0.6667, 0.3412], ["H", 0.8333, 0.0, 0.3412], ["H", 0.6667, 0.1667, 0.3412], ["H", 0.8333, 0.5, 0.3412], ["H", 0.0, 0.8333, 0.3412], ["H", 0.0, 0.3333, 0.3412], ["Si", 0.0034, 0.5016, 0.0002], ["Si", 0.167, 0.8309, 0.9994], ["Si", 0.0006, 0.0039, 0.9987], ["Si", 0.1631, 0.3327, 0.9992], ["Si", 0.3329, 0.666, 0.0018], ["Si", 0.3286, 0.1671, 0.9988], ["Si", 0.5019, 0.4999, 0.9999], ["Si", 0.6617, 0.8309, 0.9974], ["Si", 0.4996, 0.003, 0.0011], ["Si", 0.6646, 0.334, 0.0011], ["Si", 0.8331, 0.6682, 0.9998], ["Si", 0.8319, 0.1718, 0.0001], ["C", 0.1666, 0.6669, 0.0146], ["C", 0.331, 0.0008, 0.0127], ["C", 0.1651, 0.1684, 0.0136], ["C", 0.333, 0.4982, 0.0129], ["C", 0.4994, 0.8349, 0.0133], ["C", 0.4969, 0.332, 0.0135], ["C", 0.6667, 0.668, 0.0138], ["C", 0.8306, 0.0004, 0.0115], ["C", 0.6657, 0.1681, 0.0149], ["C", 0.8349, 0.5017, 0.0128], ["C", 0.001, 0.8353, 0.0122], ["C", 0.0003, 0.335, 0.0141], ["Si", 0.1663, 0.6666, 0.0553], ["Si", 0.3325, 0.0001, 0.0546], ["Si", 0.1664, 0.1672, 0.0547], ["Si", 0.3331, 0.4989, 0.0547], ["Si", 0.5005, 0.8338, 0.0548], ["Si", 0.4989, 0.3327, 0.0548], ["Si", 0.6668, 0.6672, 0.0547], ["Si", 0.8325, 0.9997, 0.054], ["Si", 0.6666, 0.1668, 0.0554], ["Si", 0.8338, 0.5003, 0.0547], ["Si", 0.0002, 0.8338, 0.0543], ["Si", 0.0002, 0.3335, 0.055], ["C", 0.1667, 0.5, 0.0686], ["C", 0.3333, 0.8333, 0.0686], ["C", 0.1667, 1.0, 0.0686], ["C", 0.3333, 0.3333, 0.0686], ["C", 0.5, 0.6667, 0.0686], ["C", 0.5, 0.1667, 0.0686], ["C", 0.6667, 0.5, 0.0686], ["C", 0.8333, 0.8333, 0.0686], ["C", 0.6667, 1.0, 0.0686], ["C", 0.8333, 0.3333, 0.0686], ["C", 0.0, 0.6667, 0.0686], ["C", 0.0, 0.1667, 0.0686], ["Si", 0.1667, 0.5, 0.1099], ["Si", 0.3333, 0.8333, 0.1099], ["Si", 0.1667, 1.0, 0.1099], ["Si", 0.3333, 0.3333, 0.1099], ["Si", 0.5, 0.6667, 0.1099], ["Si", 0.5, 0.1667, 0.1099], ["Si", 0.6667, 0.5, 0.1099], ["Si", 0.8333, 0.8333, 0.1099], ["Si", 0.6667, 1.0, 0.1099], ["Si", 0.8333, 0.3333, 0.1099], ["Si", 0.0, 0.6667, 0.1099], ["Si", 0.0, 0.1667, 0.1099], ["C", 0.1667, 0.6667, 0.1237], ["C", 0.3333, 0.0, 0.1237], ["C", 0.1667, 0.1667, 0.1237], ["C", 0.3333, 0.5, 0.1237], ["C", 0.5, 0.8333, 0.1237], ["C", 0.5, 0.3333, 0.1237], ["C", 0.6667, 0.6667, 0.1237], ["C", 0.8333, 0.0, 0.1237], ["C", 0.6667, 0.1667, 0.1237], ["C", 0.8333, 0.5, 0.1237], ["C", 0.0, 0.8333, 0.1237], ["C", 0.0, 0.3333, 0.1237], ["Si", 0.1667, 0.6667, 0.1649], ["Si", 0.3333, 0.0, 0.1649], ["Si", 0.1667, 0.1667, 0.1649], ["Si", 0.3333, 0.5, 0.1649], ["Si", 0.5, 0.8333, 0.1649], ["Si", 0.5, 0.3333, 0.1649], ["Si", 0.6667, 0.6667, 0.1649], ["Si", 0.8333, 0.0, 0.1649], ["Si", 0.6667, 0.1667, 0.1649], ["Si", 0.8333, 0.5, 0.1649], ["Si", 0.0, 0.8333, 0.1649], ["Si", 0.0, 0.3333, 0.1649], ["C", 1.0, 0.5, 0.1785], ["C", 0.1667, 0.8333, 0.1785], ["C", 0.0, 0.0, 0.1785], ["C", 0.1667, 0.3333, 0.1785], ["C", 0.3333, 0.6667, 0.1785], ["C", 0.3333, 0.1667, 0.1785], ["C", 0.5, 0.5, 0.1785], ["C", 0.6667, 0.8333, 0.1785], ["C", 0.5, 1.0, 0.1785], ["C", 0.6667, 0.3333, 0.1785], ["C", 0.8333, 0.6667, 0.1785], ["C", 0.8333, 0.1667, 0.1785], ["Si", 1.0, 0.5, 0.2198], ["Si", 0.1667, 0.8333, 0.2198], ["Si", 0.0, 0.0, 0.2198], ["Si", 0.1667, 0.3333, 0.2198], ["Si", 0.3333, 0.6667, 0.2198], ["Si", 0.3333, 0.1667, 0.2198], ["Si", 0.5, 0.5, 0.2198], ["Si", 0.6667, 0.8333, 0.2198], ["Si", 0.5, 1.0, 0.2198], ["Si", 0.6667, 0.3333, 0.2198], ["Si", 0.8333, 0.6667, 0.2198], ["Si", 0.8333, 0.1667, 0.2198], ["C", 0.1667, 0.6667, 0.2336], ["C", 0.3333, 0.0, 0.2336], ["C", 0.1667, 0.1667, 0.2336], ["C", 0.3333, 0.5, 0.2336], ["C", 0.5, 0.8333, 0.2336], ["C", 0.5, 0.3333, 0.2336], ["C", 0.6667, 0.6667, 0.2336], ["C", 0.8333, 0.0, 0.2336], ["C", 0.6667, 0.1667, 0.2336], ["C", 0.8333, 0.5, 0.2336], ["C", 0.0, 0.8333, 0.2336], ["C", 0.0, 0.3333, 0.2336], ["H", 0.1667, 0.6667, 0.2569], ["H", 0.3333, 0.0, 0.2569], ["H", 0.1667, 0.1667, 0.2569], ["H", 0.3333, 0.5, 0.2569], ["H", 0.5, 0.8333, 0.2569], ["H", 0.5, 0.3333, 0.2569], ["H", 0.6667, 0.6667, 0.2569], ["H", 0.8333, 0.0, 0.2569], ["H", 0.6667, 0.1667, 0.2569], ["H", 0.8333, 0.5, 0.2569], ["H", 0.0, 0.8333, 0.2569], ["H", 0.0, 0.3333, 0.2569], ["O", 0.3247, 0.3198, 0.9119], ["O", 0.0192, 0.4271, 0.8511], ["Ti", 0.0261, 0.6578, 0.6589], ["O", 0.8754, 0.0736, 0.8605], ["Ti", 0.9358, 0.059, 0.7314], ["O", 0.5959, 0.8669, 0.8163], ["O", 0.6568, 0.325, 0.9656], ["O", 0.9678, 0.7605, 0.7536], ["O", 0.7822, 0.3862, 0.7968], ["O", 0.0149, 0.1984, 0.9152], ["O", 0.4097, 0.2423, 0.735], ["Ti", 0.7919, 0.3981, 0.7042], ["O", 0.8544, 0.1758, 0.6336], ["N", 0.1055, 0.0136, 0.9053], ["Ti", 0.9346, 0.4805, 0.8214], ["O", 0.6506, 0.5583, 0.7442], ["O", 0.0077, 0.5057, 0.6349], ["O", 0.5366, 0.0031, 0.7594], ["O", 0.8393, 0.6514, 0.6333], ["Ta", 0.8445, 0.3162, 0.7637], ["O", 0.0157, 0.0208, 0.9633], ["O", 0.8138, 0.5155, 0.8517], ["Ta", 0.784, 0.7479, 0.7627], ["O", 0.9045, 0.8275, 0.858], ["O", 0.6706, 0.2746, 0.7399], ["O", 0.3627, 0.1648, 0.6355], ["Ta", 0.9952, 0.2693, 0.665], ["O", 0.3285, 0.4927, 0.8638], ["O", 0.4322, 0.7437, 0.6915], ["Ta", 0.6789, 0.3417, 0.8818], ["N", 0.9499, 0.0969, 0.6879], ["Ta", 0.4596, 0.7086, 0.8411], ["Ti", 0.7719, 0.6615, 0.8409], ["Ta", 0.6832, 0.9692, 0.7763], ["O", 0.7597, 0.1205, 0.807], ["O", 0.5048, 0.6322, 0.9113], ["Ta", 0.4703, 0.0986, 0.7322], ["O", 0.6796, 0.0386, 0.9184], ["Ti", 0.2149, 0.6907, 0.9421], ["Ti", 0.1848, 0.5982, 0.7845], ["O", 0.2273, 0.656, 0.7467], ["Ti", 0.1768, 0.5268, 0.8731], ["O", 0.0534, 0.8713, 0.6868], ["O", 0.5488, 0.2064, 0.9096], ["Ta", 0.5571, 0.8435, 0.9112], ["O", 0.3091, 0.1649, 0.9631], ["O", 0.0759, 0.6516, 0.8076], ["O", 0.5042, 0.5089, 0.6883], ["Ta", 0.4738, 0.4391, 0.7255], ["Ta", 0.9802, 0.3345, 0.9366], ["O", 0.1436, 0.4177, 0.6902], ["O", 0.0289, 0.5079, 0.9639], ["Ta", 0.9279, 0.9656, 0.8873], ["O", 0.2847, 0.7015, 0.858], ["O", 0.6568, 0.328, 0.6339], ["O", 0.1492, 0.6684, 0.6881], ["O", 0.3254, 0.6588, 0.9659], ["O", 0.5881, 0.6262, 0.8506], ["O", 0.5121, 0.0214, 0.9652], ["Ta", 0.6698, 0.5338, 0.6635], ["O", 0.3368, 0.4882, 0.7341], ["O", 0.7289, 0.7353, 0.6738], ["O", 0.7752, 0.8341, 0.9104], ["O", 0.2749, 0.9463, 0.7365], ["O", 0.1435, 0.3233, 0.9627], ["O", 0.0323, 0.411, 0.7884], ["Ta", 0.9078, 0.906, 0.6729], ["O", 0.8477, 0.2982, 0.6824], ["O", 0.4904, 0.0675, 0.6937], ["O", 0.5153, 0.3404, 0.864], ["O", 0.5344, 0.505, 0.6325], ["Ta", 0.2581, 0.6014, 0.7088], ["O", 0.6001, 0.3437, 0.6865], ["O", 0.865, 0.9494, 0.7748], ["O", 0.11, 0.0733, 0.7384], ["Ta", 0.6684, 0.6593, 0.9417], ["O", 0.5209, 0.5042, 0.9642], ["Ta", 0.462, 0.4545, 0.888], ["O", 0.8509, 0.8683, 0.7211], ["O", 0.3463, 0.6857, 0.6333], ["O", 0.9735, 0.9699, 0.6344], ["N", 0.6444, 0.8039, 0.96], ["O", 0.7764, 0.6798, 0.802], ["Ti", 0.7099, 0.0473, 0.8448], ["O", 0.9382, 0.4513, 0.7347], ["O", 0.3406, 0.6294, 0.8062], ["O", 0.6566, 0.5102, 0.9052], ["Ti", 0.5117, 0.167, 0.6559], ["O", 0.1455, 0.3196, 0.6353], ["N", 0.8277, 0.1368, 0.7497], ["Ti", 0.4901, 0.828, 0.6537], ["O", 0.1319, 0.5272, 0.9129], ["O", 0.6463, 0.8421, 0.6336], ["Ta", 0.1611, 0.1518, 0.9354], ["O", 0.8237, 0.6668, 0.9637], ["O", 0.3692, 0.8094, 0.9179], ["Ta", 0.6462, 0.1746, 0.9411], ["O", 0.8272, 0.3414, 0.9136], ["N", 0.835, 0.2065, 0.963], ["O", 0.1448, 0.8107, 0.6339], ["N", 0.5672, 0.87, 0.8698], ["O", 0.6135, 0.7765, 0.7616], ["N", 0.8529, 0.5669, 0.6837], ["Ti", 0.0903, 0.8989, 0.7284], ["O", 0.6906, 0.2042, 0.8589], ["O", 0.1719, 0.809, 0.9635], ["N", 0.5046, 0.0032, 0.6371]]}, "definitions": "The barrier for holes is the channel's valence edge less the insulator's, and that for electrons is the insulator's conduction edge less the channel's. By our own rule, the glass's valence edge passes over one filled level for every 20 anions, which in oxides usually puts it 0.2 to 0.7 eV under the highest, and with nitrogen can put it further. Its conduction edge passes over up to as many empty levels that are spread over fewer than ten atoms.", "notes_on_the_results": {"known_limit": "Against 12 measured cases on GaN and SiC, ten of this method's conduction edges were within about 0.8 eV, as often high as low. MgO's was about 3 eV too low, and that of an oxide of Al and Ti 1.5 eV too high. So a change in the barrier for electrons between insulators was no better than predicting none. "}, "run_times": ["r²SCAN and HSE06 on the channel's crystal (8 atoms): 8 s on 16 vCPUs (Intel Xeon).", "melt, quench and vibrations of the glass with PET-MAD, 6 runs (102 atoms): 903 to 2,174 s each on 4 vCPUs (AMD EPYC, Intel Xeon).", "r²SCAN relaxation of the glass in the DFT code, 6 runs (102 atoms): 172 to 841 s each on 16 vCPUs (AMD EPYC, Intel Xeon).", "levels of the glass in the DFT code, once with HSE06 and twice with dielectric-dependent PBE0, 6 runs (102 atoms): 287 to 978 s each on 16 vCPUs (AMD EPYC, Intel Xeon).", "melt and quench of the insulator on the channel with PET-MAD, 10 runs (275 atoms): 921 to 2,234 s each on 16 vCPUs (AMD EPYC, Intel Xeon).", "r²SCAN relaxation of the stack in the DFT code, 10 runs (371 atoms): 203 to 427 s each on 16 vCPUs (AMD EPYC, Intel Xeon)."]}